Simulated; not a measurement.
{"formula": "Y11Ni4In9", "space_group": "Cmmm", "property": "surface energy and work function", "of": {"face": "(0 1 0)", "terminations": ["2 In, with 2 In at 0.61 Å beneath it as cut", "2 Y, with Y at 0.16 Å beneath it as cut"]}, "method": {"name": "r²SCAN on a slab", "program": "dft", "known_error": "In our r²SCAN tests, work functions were 0.2 eV too low on average and up to 0.7 (37 faces of 16 crystals), and five elements' mean surface energies within 21% of measurement; compounds' are untested."}, "notes": ["The slab was started in the crystal's magnetic order, and no other was tried at the face.", "The surface stress is rough: in our test on one face of a metal, it went from 0.8 to 1.9 N/m with the mesh and the thickness.", "The cut breaks 30.5 Y–In (3.16 to 3.44 Å), 3.8 Ni–In (2.99 Å) and 3.8 Y–Y (3.52 Å) bonds per nm², for the two new faces together.", "The slab's two sides differ, so its energy and stress are their means, and any pair of numbers is in the order of the terminations.", "The slab is bare and stoichiometric. A learned potential (PET-OMat) chose its cut and starting positions, from which r²SCAN relaxed it, with its middle held. A reconstruction may have been missed, and no other thickness was tried."], "values": {"mean_surface_energy_J_per_m2": 1.25, "work_function_eV": [4.19, 3.08], "mean_tensile_surface_stress_averaged_over_directions_N_per_m": 0.7, "outer_atoms_move_out_from_slab_middle_A": [{"In": -0.25}, {"Y": -0.03}]}, "structure": {"cell": {"a": 14.408, "b": 21.645, "c": 3.638}, "sites": [["Y", "2a", 0, 0, 0], ["Y", "4g", 0.3124, 0, 0], ["Y", "4i", 0, 0.1611, 0], ["Y", "4i", 0, 0.3746, 0], ["Y", "8p", 0.2477, 0.1686, 0], ["Ni", "8q", 0.1522, 0.3987, 0.5], ["In", "2c", 0.5, 0, 0.5], ["In", "8q", 0.1044, 0.2642, 0.5], ["In", "8q", 0.149, 0.0707, 0.5]], "relaxed_in": "r²SCAN", "starting_structure": "a calculated one from the Materials Project", "slab": {"atoms": 24, "thickness_A": 10.8, "surface_cell": {"a": 3.64, "b": 14.41, "gamma": 90.0}}}, "ground_state": {"method": "r²SCAN", "program": "dft", "energy_above_hull_meV_per_atom": 0, "magnetic_order": "none"}, "notes_on_the_results": {"notes": ["Another cut of this face gives 1.26 J/m², as the mean of its two sides.", "Another cut of this face gives 1.26 J/m²."]}, "run_times": {"this_property": ["The learned potential PET-OMat, first guess at the structure, which DFT may not use (24 atoms): 12 s on 4 vCPUs (AMD EPYC).", "The learned potential PET-OMat, screening and relaxations of candidate slabs, 3 runs (at most 96 atoms): from 60 s (1 face) to 3.4 min (11 faces) on 16 vCPUs (AMD EPYC), summing to 5.6 min.", "r²SCAN relaxation in a fixed cell, 7 runs (spin-polarised, cell with vacuum, 5 steps): from 96 s (24 atoms, 30 k-points) to 13 min (48 atoms, 20 k-points) on 16 vCPUs, summing to 35 min.", "r²SCAN relaxation in a fixed cell (24 atoms, 30 k-points, spin-polarised, cell with vacuum, 4 steps): 13 min on 4 vCPUs (Intel Xeon 6975P-C).", "r²SCAN single point, 4 runs (24 atoms): from 2.8 min (405 k-points) to 16 min (75 k-points, spin-polarised, cell with vacuum) on 4 vCPUs, summing to 42 min.", "r²SCAN single point, 9 runs (spin-polarised): from 95 s (24 atoms, 60 k-points, cell with vacuum) to 22 min (48 atoms, 30 k-points, cell with vacuum) on 16 vCPUs, summing to 62 min.", "Together these used 31 vCPU-hours.", "These runs were for 7 cuts of its faces together."]}}